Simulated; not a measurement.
{"fragment": "CH3CH2CH2C", "formula": "C4H7", "face": "ZrSi₂(021)", "about": "Part of a network of reactions for the thermal atomic layer deposition of ZrSi2 on itself. The slab was cut from the crystal at rev-vdW-DF2's lattice (a = 3.698, b = 14.789, c = 3.674 Å), and is 8.9 Å thick, with its lowest 56% of atoms held and Si outermost. In rev-vdW-DF2 it had the lowest surface energy, by only 2.8%, of 36 endings of 9 low-index faces that aren't polar, each in its smallest cell, at chemical potentials midway between those of the film's equilibria with its two neighbouring solids. In rev-vdW-DF2's tests of this slab with Cl, CO and an adatom, a finer k-mesh than the energies' moved an energy of adsorption by up to 0.02 eV (1.3%), a wider cell (where the site was the same) by 0.03 eV (2.3%), and more held layers by 0.10 eV (7.1%), where the percentages are of those energies' mean size. By rev-vdW-DF2's static energies this ending would take up more Si even at the film's Si-poor limit, so a lone fragment here binds to a face that would probably be partly covered.", "method": "Plane-wave PAW DFT. rev-vdW-DF2 made the structures and vibrations, from starts that learned potentials proposed, and r²SCAN+rVV10, optB88-vdW and RPBE are single points on those structures. optB88-vdW is close kin to rev-vdW-DF2, so their agreement shows little, and RPBE has no dispersion, so it binds large fragments too weakly. A star marks what is adsorbed. Each fragment is alone in its cell on a clean face, where a film that grows is crowded and rough. Energies are electronic, with no zero-point energy unless they say so. The slab is Zr18Si36, with its lowest 30 atoms held, in a cell of 0.92 nm² by 27.5 Å, with a dipole correction. Its k-mesh is 2×2 shifted for structures and 3×3 for energies, which are extrapolated from a Gaussian smearing of 0.2 eV. Each energy had a search for lower electronic states. rev-vdW-DF2's also tested for a magnet, and the other methods have spin only where it found one. Free molecules and solids were relaxed in rev-vdW-DF2 too, in cells and meshes of their own, and each method has one cutoff for them and the slab. Atoms count as bonded within 1.22 times the sum of their covalent radii plus 0.1 Å, and hollows of different stacking aren't told apart. Wavenumbers are with the slab held still, so by the reduced mass the stretch of a bond to one of its atoms is too low, by up to about half where that atom is much the lighter.", "search": "The learned potential PET-MAD relaxed 112 starts, which were made by docking it at random sites. It then tried 64 changes to the lowest. Another learned potential relaxed 144 more starts. DFT relaxed 4 of the proposed structures.", "known_errors": ["Against 9 binding energies of H, O and small molecules on Ru, Rh and Ir, derived from measurements, the mean absolute error was 0.33 eV (29% of the mean size) in rev-vdW-DF2, 0.49 (43%) in r²SCAN+rVV10, 0.33 (29%) in optB88-vdW and 0.29 (25%) in RPBE. In rev-vdW-DF2, all of them were too strong. RPBE's error is mostly that of NH₃ and two alkanes, which it binds too weakly or not at all. In rev-vdW-DF2, 7 differences between them of over 0.2 eV (0.61 on average) were 25% off, and 100% had the right sign. So rev-vdW-DF2 missed our pass mark (0.2 eV and 25%, with differences under 50% off and 85% right in sign). Trends between faces are barely tested. No measured case had a halogen, a precursor or a large ligand, or was on Mo or a compound.", "A random 75 early fragments were searched again, about three times as hard and from another seed. In rev-vdW-DF2 that found a state over 0.1 eV lower (3% of a mean formation energy) in 6 of them, by at most 0.8 eV. The larger ones among them had had about 50 to 65 starts on PET-MAD, where later ones have 112."], "first_starts_that_became_something_else_on_PET-MAD": {"CH3CH2CHCH*": 2, "CH3CH2CCH* + H*": 1, "CH3CH2CHC* + H*": 1}, "formation_energy_eV": {"reaction": "4 CH4(g) → CH3CH2CH2C* + 4.5 H2(g)", "rev-vdW-DF2": 2.54, "r²SCAN+rVV10": 2.86, "optB88-vdW": 2.52, "RPBE": 3.67, "range": "1.15 eV, 40% of their mean size (0.34 eV without RPBE)", "signs": "agree"}, "in_rev-vdW-DF2": {"bonded": "C to 2 Si and 2 Zr", "bonds_to_the_slab_Å": {"C1–Si(s)": [1.89, 1.93], "C1–Zr(s)": [2.54, 2.59]}, "own_bonds_Å": {"C1–C2": 1.56, "C2–C5": 1.53, "C5–C8": 1.53}, "bader_charge_e": -1.7, "bader_charges_e": {"C1": -1.75, "C2": 0.06, "C5": 0.05, "C8": 0.03}, "work_function_eV": {"clean": 4.95, "with_it": 4.48}, "d_band_centre_of_the_bonded_atoms_when_clean_eV": 1.29, "largest_move_of_a_slab_atom_Å": 0.15, "wavenumbers_cm-1": "40 44 88 149 203 230 244 353 514 598 725 856 863 950 1031 1075 1079 1214 1250 1276 1317 1363 1418 1434 1448 1453 2875 2899 2918 2936 2938 2998 3010", "poses_and_their_eV_above_it_on_the_structures_mesh": [["C to 2 Si and 2 Zr", 0.0], ["C to 2 Si and 2 Zr", 0.04], ["C to 2 Si and 2 Zr", 0.05]], "structure_Å": "C1 0.00 0.00 0.41; C2 -0.12 0.07 1.96; H3 0.53 -0.69 2.43; H4 -1.15 -0.20 2.25; C5 0.23 1.44 2.54; H6 1.25 1.71 2.21; H7 -0.44 2.20 2.10; C8 0.14 1.48 4.06; H9 0.83 0.75 4.52; H10 -0.88 1.23 4.40; H11 0.39 2.47 4.45; Zr(s) -0.79 -1.70 -1.30; Zr(s) 1.31 1.43 -1.30; Si(s) -1.38 0.97 -0.44; Si(s) 1.59 -1.03 0.03"}, "run_times": ["a search for a fragment's poses with the learned potential PET-MAD (65 atoms): 385 s on 16 vCPUs (AMD EPYC).", "relaxations with a learned potential, and not DFT (65 atoms): 14 s on one shared H100.", "rev-vdW-DF2 relaxation of a slab, 5 runs (54 to 65 atoms): 18 to 454 s each on 16 vCPUs (AMD EPYC, Intel Xeon).", "rev-vdW-DF2 single point on a slab, with a search for lower electronic states, 3 runs (54 to 65 atoms): 10 to 392 s each on 16 vCPUs (AMD EPYC, Intel Xeon).", "r²SCAN+rVV10 single point on a slab, with a search for lower electronic states, 2 runs (54 to 65 atoms): 137 to 227 s each on 16 vCPUs (Intel Xeon).", "optB88-vdW single point on a slab, with a search for lower electronic states, 2 runs (54 to 65 atoms): 65 to 75 s each on 16 vCPUs (Intel Xeon).", "RPBE single point on a slab, with a search for lower electronic states, 2 runs (54 to 65 atoms): 32 to 42 s each on 16 vCPUs (Intel Xeon).", "rev-vdW-DF2 force constants of an adsorbate by finite differences in the DFT code, 2 runs (65 atoms): 242 to 248 s each on 16 vCPUs (AMD EPYC)."]}